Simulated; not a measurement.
{"material": "amorphous Hf₀.₅Sr₀.₅O₁.₂₉N₀.₁₄ on GaN", "family": "amorphous insulators on GaN and silicon carbide", "design": {"channel": "GaN", "host": "Hf", "guest": "Sr", "share": 0.5, "nitrogen": 0.1}, "what": "one periodic stack of amorphous Hf₀.₅Sr₀.₅O₁.₂₉N₀.₁₄ and GaN(0001), with two interfaces", "formula": "Ga120Hf22Sr22H18N128O63", "method": "Quenched from the melt with the learned potential PET-MAD, and partly relaxed in r²SCAN with the channel's inner planes held. The barriers use this stack's line-up, HSE06 edges for the channel, and dielectric-dependent PBE0 edges for the vibrating glass. The channel is two mirrored halves, whose backs are capped with hydrogen and face each other across a gap.", "check_against_measurements": {"summary": "Barriers for holes were compared with 18 photoemission values from three groups, mostly of simple oxides on GaN. A change of insulator within one group's values was 0.63 eV off, against 1.03 eV for predicting no change, but among the metal oxides alone it was hardly better than predicting no change. Barriers for electrons failed the same check (1.6 eV off, no better than no change), and oxynitrides, the interface's own dipole and the other properties are unchecked.", "properties": {"barrier for holes": {"bar": "missed, with an error in a change of 0.63 eV, where 0.5 was allowed and predicting no change gives 1.03", "least_change_taken_as_resolved": "0.65 eV"}}, "failed": {"barrier for electrons": "an error in a change of 1.63 eV, against a bar of 0.50 and 1.60 for predicting no change"}}, "known_limit": "Against 12 measured cases on GaN and SiC, ten of this method's conduction edges were within about 0.8 eV, as often high as low. MgO's was about 3 eV too low, and that of an oxide of Al and Ti 1.5 eV too high. So a change in the barrier for electrons between insulators was no better than predicting none.", "caveats": ["By our own rule, a cell is partly crystallised if its cations' strongest Bragg peak is over half a perfect crystal's. Glassy ones have 0.15 to 0.4 of it, and some lie between.", "The hybrid's gaps of these glasses can miss those of real films by about 2 eV either way. Silica's is 9.9 eV against a measured 8.9 (Afanas'ev and Stesmans, 2000), and MgO's barriers on GaN are 2.3 eV for holes and 0.1 for electrons, against a measured 1.2 and 2.8 (Supardan and colleagues, 2019)."], "against_photoemission": "This very pair wasn't compared. In the check's HfO₂ on GaN, the barrier for holes is 0.31 eV above the median of 2 series of measurements (whose values span 1.3 eV). Nitrogen moves the valence edge, and this design may miss by another amount.", "quench_ps": 13.8, "partly_crystallised": false, "strongest_bragg_peak_of_the_cations": 0.334, "barriers_ev": {"electrons": 2.544, "holes": -0.976}, "r2scan_gap_at_one_k_point_ev": 0.126, "largest_force_left_ev_angstrom": 0.253, "structure_from_learned_potential": {"lattice_angstrom": [[9.567, 5.524, 0.0], [-9.567, 5.524, 0.0], [0.0, 0.0, 49.027]], "sites_fractional": [["Ga", 0.9885, 0.4926, 0.5758], ["Ga", 0.1684, 0.8328, 0.5746], ["Ga", 0.0021, 0.0061, 0.5755], ["Ga", 0.1713, 0.3327, 0.5738], ["Ga", 0.3401, 0.6651, 0.5716], ["Ga", 0.3351, 0.161, 0.5749], ["Ga", 0.4958, 0.4968, 0.5731], ["Ga", 0.6632, 0.8328, 0.5633], ["Ga", 0.5023, 0.0004, 0.5722], ["Ga", 0.6655, 0.3359, 0.5635], ["Ga", 0.8328, 0.6744, 0.5758], ["Ga", 0.8362, 0.1677, 0.5648], ["N", 0.1627, 0.6606, 0.5618], ["N", 0.3343, 0.9967, 0.5594], ["N", 0.1697, 0.1654, 0.5602], ["N", 0.3329, 0.4958, 0.5582], ["N", 0.5, 0.8378, 0.557], ["N", 0.4964, 0.3303, 0.5584], ["N", 0.6643, 0.6653, 0.5594], ["N", 0.8331, 0.9995, 0.5581], ["N", 0.669, 0.1688, 0.5583], ["N", 0.8321, 0.5063, 0.5597], ["N", 0.0013, 0.8364, 0.5614], ["N", 0.0031, 0.3345, 0.5599], ["Ga", 0.1662, 0.6666, 0.5208], ["Ga", 0.3321, 0.9996, 0.5198], ["Ga", 0.1674, 0.1666, 0.5204], ["Ga", 0.3331, 0.4991, 0.5191], ["Ga", 0.4975, 0.8334, 0.5176], ["Ga", 0.496, 0.3323, 0.5184], ["Ga", 0.6665, 0.6633, 0.5188], ["Ga", 0.8359, 0.0001, 0.5174], ["Ga", 0.6652, 0.1649, 0.5173], ["Ga", 0.8366, 0.5039, 0.519], ["Ga", 0.001, 0.8343, 0.5208], ["Ga", 0.004, 0.3368, 0.5191], ["N", 0.0, 0.5, 0.5063], ["N", 0.1667, 0.8333, 0.5063], ["N", 0.0, 0.0, 0.5063], ["N", 0.1667, 0.3333, 0.5063], ["N", 0.3333, 0.6667, 0.5063], ["N", 0.3333, 0.1667, 0.5063], ["N", 0.5, 0.5, 0.5063], ["N", 0.6667, 0.8333, 0.5063], ["N", 0.5, 0.0, 0.5063], ["N", 0.6667, 0.3333, 0.5063], ["N", 0.8333, 0.6667, 0.5063], ["N", 0.8333, 0.1667, 0.5063], ["Ga", 0.0, 0.5, 0.4663], ["Ga", 0.1667, 0.8333, 0.4663], ["Ga", 0.0, 0.0, 0.4663], ["Ga", 0.1667, 0.3333, 0.4663], ["Ga", 0.3333, 0.6667, 0.4663], ["Ga", 0.3333, 0.1667, 0.4663], ["Ga", 0.5, 0.5, 0.4663], ["Ga", 0.6667, 0.8333, 0.4663], ["Ga", 0.5, 0.0, 0.4663], ["Ga", 0.6667, 0.3333, 0.4663], ["Ga", 0.8333, 0.6667, 0.4663], ["Ga", 0.8333, 0.1667, 0.4663], ["N", 0.1667, 0.6667, 0.4533], ["N", 0.3333, 1.0, 0.4533], ["N", 0.1667, 0.1667, 0.4533], ["N", 0.3333, 0.5, 0.4533], ["N", 0.5, 0.8333, 0.4533], ["N", 0.5, 0.3333, 0.4533], ["N", 0.6667, 0.6667, 0.4533], ["N", 0.8333, 1.0, 0.4533], ["N", 0.6667, 0.1667, 0.4533], ["N", 0.8333, 0.5, 0.4533], ["N", 0.0, 0.8333, 0.4533], ["N", 1.0, 0.3333, 0.4533], ["Ga", 0.1667, 0.6667, 0.4134], ["Ga", 0.3333, 1.0, 0.4134], ["Ga", 0.1667, 0.1667, 0.4134], ["Ga", 0.3333, 0.5, 0.4134], ["Ga", 0.5, 0.8333, 0.4134], ["Ga", 0.5, 0.3333, 0.4134], ["Ga", 0.6667, 0.6667, 0.4134], ["Ga", 0.8333, 1.0, 0.4134], ["Ga", 0.6667, 0.1667, 0.4134], ["Ga", 0.8333, 0.5, 0.4134], ["Ga", 0.0, 0.8333, 0.4134], ["Ga", 1.0, 0.3333, 0.4134], ["N", 0.0, 0.5, 0.4003], ["N", 0.1667, 0.8333, 0.4003], ["N", 0.0, 0.0, 0.4003], ["N", 0.1667, 0.3333, 0.4003], ["N", 0.3333, 0.6667, 0.4003], ["N", 0.3333, 0.1667, 0.4003], ["N", 0.5, 0.5, 0.4003], ["N", 0.6667, 0.8333, 0.4003], ["N", 0.5, 0.0, 0.4003], ["N", 0.6667, 0.3333, 0.4003], ["N", 0.8333, 0.6667, 0.4003], ["N", 0.8333, 0.1667, 0.4003], ["Ga", 0.0, 0.5, 0.3604], ["Ga", 0.1667, 0.8333, 0.3604], ["Ga", 0.0, 0.0, 0.3604], ["Ga", 0.1667, 0.3333, 0.3604], ["Ga", 0.3333, 0.6667, 0.3604], ["Ga", 0.3333, 0.1667, 0.3604], ["Ga", 0.5, 0.5, 0.3604], ["Ga", 0.6667, 0.8333, 0.3604], ["Ga", 0.5, 0.0, 0.3604], ["Ga", 0.6667, 0.3333, 0.3604], ["Ga", 0.8333, 0.6667, 0.3604], ["Ga", 0.8333, 0.1667, 0.3604], ["N", 0.1667, 0.6667, 0.3473], ["N", 0.3333, 1.0, 0.3473], ["N", 0.1667, 0.1667, 0.3473], ["N", 0.3333, 0.5, 0.3473], ["N", 0.5, 0.8333, 0.3473], ["N", 0.5, 0.3333, 0.3473], ["N", 0.6667, 0.6667, 0.3473], ["N", 0.8333, 1.0, 0.3473], ["N", 0.6667, 0.1667, 0.3473], ["N", 0.8333, 0.5, 0.3473], ["N", 0.0, 0.8333, 0.3473], ["N", 1.0, 0.3333, 0.3473], ["H", 0.3333, 1.0, 0.3265], ["H", 0.1667, 0.1667, 0.3265], ["H", 0.3333, 0.5, 0.3265], ["H", 0.5, 0.8333, 0.3265], ["H", 0.6667, 0.6667, 0.3265], ["H", 0.6667, 0.1667, 0.3265], ["H", 0.8333, 0.5, 0.3265], ["H", 0.0, 0.8333, 0.3265], ["H", 1.0, 0.3333, 0.3265], ["Ga", 0.9871, 0.4993, 0.9967], ["Ga", 0.1641, 0.8319, 0.999], ["Ga", 0.0087, 0.0044, 0.9949], ["Ga", 0.1682, 0.3375, 0.9987], ["Ga", 0.3349, 0.6745, 0.9956], ["Ga", 0.327, 0.1641, 0.0077], ["Ga", 0.4945, 0.5012, 0.007], ["Ga", 0.6676, 0.8391, 0.0068], ["Ga", 0.4976, 0.0053, 0.0025], ["Ga", 0.6659, 0.3316, 0.0022], ["Ga", 0.8325, 0.6691, 0.9989], ["Ga", 0.8341, 0.1674, 0.9992], ["N", 0.1637, 0.6633, 0.0111], ["N", 0.3279, 0.9986, 0.0149], ["N", 0.1637, 0.1699, 0.0137], ["N", 0.3329, 0.5094, 0.0131], ["N", 0.4989, 0.8368, 0.0131], ["N", 0.4965, 0.3339, 0.0136], ["N", 0.6642, 0.6684, 0.0132], ["N", 0.84, 0.0016, 0.012], ["N", 0.668, 0.1672, 0.0146], ["N", 0.8268, 0.5024, 0.0138], ["N", 0.9983, 0.8347, 0.0118], ["N", 0.9991, 0.3361, 0.0115], ["Ga", 0.1657, 0.6653, 0.0515], ["Ga", 0.3318, 0.9975, 0.0545], ["Ga", 0.1635, 0.1668, 0.0535], ["Ga", 0.3306, 0.5014, 0.0533], ["Ga", 0.4974, 0.8324, 0.0536], ["Ga", 0.5011, 0.3332, 0.0548], ["Ga", 0.6687, 0.6672, 0.0544], ["Ga", 0.8373, 0.0029, 0.0529], ["Ga", 0.6678, 0.1666, 0.0537], ["Ga", 0.8345, 0.5012, 0.053], ["Ga", 0.0005, 0.8344, 0.0518], ["Ga", 0.9998, 0.3348, 0.0518], ["N", 0.0, 0.5, 0.066], ["N", 0.1667, 0.8333, 0.066], ["N", 0.0, 0.0, 0.066], ["N", 0.1667, 0.3333, 0.066], ["N", 0.3333, 0.6667, 0.066], ["N", 0.3333, 0.1667, 0.066], ["N", 0.5, 0.5, 0.066], ["N", 0.6667, 0.8333, 0.066], ["N", 0.5, 0.0, 0.066], ["N", 0.6667, 0.3333, 0.066], ["N", 0.8333, 0.6667, 0.066], ["N", 0.8333, 0.1667, 0.066], ["Ga", 0.0, 0.5, 0.1059], ["Ga", 0.1667, 0.8333, 0.1059], ["Ga", 0.0, 0.0, 0.1059], ["Ga", 0.1667, 0.3333, 0.1059], ["Ga", 0.3333, 0.6667, 0.1059], ["Ga", 0.3333, 0.1667, 0.1059], ["Ga", 0.5, 0.5, 0.1059], ["Ga", 0.6667, 0.8333, 0.1059], ["Ga", 0.5, 0.0, 0.1059], ["Ga", 0.6667, 0.3333, 0.1059], ["Ga", 0.8333, 0.6667, 0.1059], ["Ga", 0.8333, 0.1667, 0.1059], ["N", 0.1667, 0.6667, 0.119], ["N", 0.3333, 1.0, 0.119], ["N", 0.1667, 0.1667, 0.119], ["N", 0.3333, 0.5, 0.119], ["N", 0.5, 0.8333, 0.119], ["N", 0.5, 0.3333, 0.119], ["N", 0.6667, 0.6667, 0.119], ["N", 0.8333, 1.0, 0.119], ["N", 0.6667, 0.1667, 0.119], ["N", 0.8333, 0.5, 0.119], ["N", 0.0, 0.8333, 0.119], ["N", 1.0, 0.3333, 0.119], ["Ga", 0.1667, 0.6667, 0.1589], ["Ga", 0.3333, 1.0, 0.1589], ["Ga", 0.1667, 0.1667, 0.1589], ["Ga", 0.3333, 0.5, 0.1589], ["Ga", 0.5, 0.8333, 0.1589], ["Ga", 0.5, 0.3333, 0.1589], ["Ga", 0.6667, 0.6667, 0.1589], ["Ga", 0.8333, 1.0, 0.1589], ["Ga", 0.6667, 0.1667, 0.1589], ["Ga", 0.8333, 0.5, 0.1589], ["Ga", 0.0, 0.8333, 0.1589], ["Ga", 1.0, 0.3333, 0.1589], ["N", 0.0, 0.5, 0.172], ["N", 0.1667, 0.8333, 0.172], ["N", 0.0, 0.0, 0.172], ["N", 0.1667, 0.3333, 0.172], ["N", 0.3333, 0.6667, 0.172], ["N", 0.3333, 0.1667, 0.172], ["N", 0.5, 0.5, 0.172], ["N", 0.6667, 0.8333, 0.172], ["N", 0.5, 0.0, 0.172], ["N", 0.6667, 0.3333, 0.172], ["N", 0.8333, 0.6667, 0.172], ["N", 0.8333, 0.1667, 0.172], ["Ga", 0.0, 0.5, 0.2119], ["Ga", 0.1667, 0.8333, 0.2119], ["Ga", 0.0, 0.0, 0.2119], ["Ga", 0.1667, 0.3333, 0.2119], ["Ga", 0.3333, 0.6667, 0.2119], ["Ga", 0.3333, 0.1667, 0.2119], ["Ga", 0.5, 0.5, 0.2119], ["Ga", 0.6667, 0.8333, 0.2119], ["Ga", 0.5, 0.0, 0.2119], ["Ga", 0.6667, 0.3333, 0.2119], ["Ga", 0.8333, 0.6667, 0.2119], ["Ga", 0.8333, 0.1667, 0.2119], ["N", 0.1667, 0.6667, 0.225], ["N", 0.3333, 1.0, 0.225], ["N", 0.1667, 0.1667, 0.225], ["N", 0.3333, 0.5, 0.225], ["N", 0.5, 0.8333, 0.225], ["N", 0.5, 0.3333, 0.225], ["N", 0.6667, 0.6667, 0.225], ["N", 0.8333, 1.0, 0.225], ["N", 0.6667, 0.1667, 0.225], ["N", 0.8333, 0.5, 0.225], ["N", 0.0, 0.8333, 0.225], ["N", 1.0, 0.3333, 0.225], ["H", 0.3333, 1.0, 0.2458], ["H", 0.1667, 0.1667, 0.2458], ["H", 0.3333, 0.5, 0.2458], ["H", 0.5, 0.8333, 0.2458], ["H", 0.6667, 0.6667, 0.2458], ["H", 0.6667, 0.1667, 0.2458], ["H", 0.8333, 0.5, 0.2458], ["H", 0.0, 0.8333, 0.2458], ["H", 1.0, 0.3333, 0.2458], ["O", 0.7714, 0.3841, 0.8544], ["Hf", 0.5049, 0.7094, 0.8495], ["Sr", 0.2605, 0.2315, 0.9311], ["O", 0.1414, 0.0013, 0.829], ["Sr", 0.5313, 0.3623, 0.8781], ["O", 0.8001, 0.6622, 0.9621], ["O", 0.365, 0.7088, 0.9588], ["Hf", 0.844, 0.9579, 0.7568], ["O", 0.1664, 0.4435, 0.6641], ["O", 0.7877, 0.8938, 0.662], ["O", 0.2962, 0.8904, 0.8569], ["O", 0.5095, 0.3232, 0.7184], ["Hf", 0.3453, 0.2737, 0.7507], ["O", 0.2187, 0.7098, 0.9137], ["Sr", 0.3165, 0.2561, 0.816], ["N", 0.8594, 0.1458, 0.7587], ["O", 0.5835, 0.6012, 0.8669], ["Hf", 0.2419, 0.7075, 0.8736], ["Sr", 0.9383, 0.0846, 0.854], ["O", 0.9428, 0.4576, 0.6118], ["O", 0.0464, 0.7178, 0.8028], ["O", 0.0559, 0.0262, 0.9596], ["Hf", 0.9845, 0.8669, 0.8045], ["Sr", 0.1308, 0.4843, 0.9373], ["O", 0.9602, 0.8629, 0.7645], ["N", 0.488, 0.1898, 0.84], ["Sr", 0.1877, 0.6075, 0.6294], ["Hf", 0.3449, 0.1965, 0.6876], ["O", 0.8121, 0.6806, 0.6124], ["O", 0.1493, 0.8003, 0.685], ["O", 0.854, 0.5786, 0.9077], ["Hf", 0.6562, 0.1529, 0.9439], ["Sr", 0.7087, 0.5857, 0.7719], ["O", 0.4605, 0.7846, 0.882], ["O", 0.1882, 0.8425, 0.9624], ["N", 0.5324, 0.6475, 0.6796], ["Sr", 0.9884, 0.5278, 0.6943], ["O", 0.1554, 0.2376, 0.7678], ["O", 0.1881, 0.1672, 0.6609], ["O", 0.1089, 0.2885, 0.8277], ["O", 0.1921, 0.8453, 0.6129], ["Hf", 0.7378, 0.4848, 0.9406], ["N", 0.283, 0.5729, 0.8507], ["O", 0.9364, 0.4892, 0.9609], ["O", 0.6557, 0.8394, 0.77], ["O", 0.0687, 0.4513, 0.7813], ["O", 0.8256, 0.1988, 0.8195], ["Hf", 0.6839, 0.8376, 0.6964], ["Hf", 0.6779, 0.9633, 0.8054], ["N", 0.3623, 0.1596, 0.6129], ["Hf", 0.0032, 0.2406, 0.7892], ["O", 0.3572, 0.1468, 0.7762], ["Hf", 0.0679, 0.6258, 0.7697], ["Sr", 0.552, 0.0321, 0.8715], ["Sr", 0.5968, 0.7186, 0.631], ["O", 0.556, 0.4532, 0.9273], ["O", 0.4889, 0.7805, 0.8117], ["Sr", 0.712, 0.4491, 0.6318], ["Sr", 0.9849, 0.8718, 0.6411], ["O", 0.2807, 0.9972, 0.9111], ["Hf", 0.8843, 0.4252, 0.8871], ["Hf", 0.3493, 0.849, 0.6902], ["N", 0.464, 0.3779, 0.6646], ["Sr", 0.6963, 0.1718, 0.727], ["O", 0.682, 0.9283, 0.8464], ["Hf", 0.327, 0.5266, 0.689], ["Hf", 0.3423, 0.8803, 0.9363], ["O", 0.2606, 0.759, 0.7645], ["Hf", 0.2005, 0.3815, 0.8714], ["Sr", 0.0145, 0.8323, 0.9302], ["O", 0.9694, 0.0275, 0.6104], ["O", 0.4523, 0.4512, 0.7725], ["Sr", 0.0208, 0.8478, 0.7185], ["O", 0.1858, 0.3405, 0.6111], ["O", 0.3988, 0.0588, 0.6723], ["O", 0.9036, 0.0131, 0.8012], ["O", 0.5337, 0.0188, 0.6089], ["O", 0.5812, 0.0653, 0.7958], ["O", 0.3953, 0.6769, 0.606], ["Hf", 0.6654, 0.2548, 0.8174], ["O", 0.5451, 0.9918, 0.9194], ["O", 0.4793, 0.0254, 0.9663], ["Sr", 0.9865, 0.2063, 0.645], ["O", 0.5615, 0.9263, 0.7051], ["O", 0.2887, 0.4541, 0.9073], ["O", 0.2192, 0.1135, 0.7198], ["O", 0.8031, 0.7365, 0.8176], ["O", 0.7179, 0.3007, 0.9137], ["Sr", 0.0152, 0.4657, 0.8291], ["Sr", 0.4994, 0.6427, 0.9202], ["N", 0.0035, 0.3345, 0.8836], ["O", 0.8758, 0.9671, 0.7165], ["O", 0.012, 0.913, 0.8813], ["O", 0.2801, 0.6572, 0.707], ["O", 0.7415, 0.4119, 0.7929], ["O", 0.0318, 0.61, 0.8674], ["O", 0.6394, 0.3081, 0.9653], ["O", 0.7031, 0.6856, 0.721], ["O", 0.9569, 0.6114, 0.7379], ["O", 0.7777, 0.5412, 0.6765], ["Hf", 0.3743, 0.991, 0.6309], ["O", 0.2125, 0.3598, 0.9635], ["Sr", 0.8417, 0.6808, 0.8624], ["Sr", 0.3336, 0.9453, 0.803], ["Hf", 0.2119, 0.0197, 0.8704], ["O", 0.8022, 0.1398, 0.9627], ["O", 0.505, 0.4735, 0.6098], ["Sr", 0.0468, 0.2243, 0.7183], ["Sr", 0.404, 0.6495, 0.7681], ["Hf", 0.6084, 0.5121, 0.6953], ["N", 0.2525, 0.2213, 0.8739], ["Hf", 0.3348, 0.3102, 0.6307], ["O", 0.304, 0.395, 0.7174], ["O", 0.3758, 0.8211, 0.6527], ["O", 0.8853, 0.2802, 0.6969]]}, "structure_after_r2scan": {"lattice_angstrom": [[9.567, 5.524, 0.0], [-9.567, 5.524, 0.0], [0.0, 0.0, 49.027]], "sites_fractional": [["Ga", 0.9928, 0.495, 0.5761], ["Ga", 0.1707, 0.8328, 0.5747], ["Ga", 0.0017, 0.0043, 0.5756], ["Ga", 0.1701, 0.33, 0.5729], ["Ga", 0.3414, 0.6645, 0.5716], ["Ga", 0.3348, 0.1621, 0.5761], ["Ga", 0.4929, 0.496, 0.5752], ["Ga", 0.6624, 0.8321, 0.5648], ["Ga", 0.5026, 0.0014, 0.5717], ["Ga", 0.6651, 0.3355, 0.5641], ["Ga", 0.8338, 0.6733, 0.5759], ["Ga", 0.8366, 0.1677, 0.566], ["N", 0.1657, 0.6615, 0.5614], ["N", 0.3349, 0.9981, 0.5593], ["N", 0.1685, 0.1627, 0.5597], ["N", 0.3334, 0.4948, 0.558], ["N", 0.5005, 0.8381, 0.557], ["N", 0.4968, 0.3319, 0.5589], ["N", 0.6634, 0.6643, 0.5601], ["N", 0.8322, 0.9991, 0.5582], ["N", 0.6702, 0.1694, 0.558], ["N", 0.8333, 0.5051, 0.5598], ["N", 0.0022, 0.8349, 0.5613], ["N", 0.0023, 0.3344, 0.5595], ["Ga", 0.1666, 0.6666, 0.521], ["Ga", 0.332, 0.9999, 0.5201], ["Ga", 0.1674, 0.166, 0.5205], ["Ga", 0.3335, 0.4989, 0.5194], ["Ga", 0.498, 0.8335, 0.5179], ["Ga", 0.4957, 0.3326, 0.5192], ["Ga", 0.666, 0.6631, 0.5196], ["Ga", 0.8355, 0.9999, 0.518], ["Ga", 0.6657, 0.1652, 0.5177], ["Ga", 0.8365, 0.5038, 0.5194], ["Ga", 0.0012, 0.8342, 0.5211], ["Ga", 0.0035, 0.3364, 0.5194], ["N", 0.0, 0.5, 0.5063], ["N", 0.1667, 0.8333, 0.5063], ["N", 0.0, 0.0, 0.5063], ["N", 0.1667, 0.3333, 0.5063], ["N", 0.3333, 0.6667, 0.5063], ["N", 0.3333, 0.1667, 0.5063], ["N", 0.5, 0.5, 0.5063], ["N", 0.6667, 0.8333, 0.5063], ["N", 0.5, 0.0, 0.5063], ["N", 0.6667, 0.3333, 0.5063], ["N", 0.8333, 0.6667, 0.5063], ["N", 0.8333, 0.1667, 0.5063], ["Ga", 0.0, 0.5, 0.4663], ["Ga", 0.1667, 0.8333, 0.4663], ["Ga", 0.0, 0.0, 0.4663], ["Ga", 0.1667, 0.3333, 0.4663], ["Ga", 0.3333, 0.6667, 0.4663], ["Ga", 0.3333, 0.1667, 0.4663], ["Ga", 0.5, 0.5, 0.4663], ["Ga", 0.6667, 0.8333, 0.4663], ["Ga", 0.5, 0.0, 0.4663], ["Ga", 0.6667, 0.3333, 0.4663], ["Ga", 0.8333, 0.6667, 0.4663], ["Ga", 0.8333, 0.1667, 0.4663], ["N", 0.1667, 0.6667, 0.4533], ["N", 0.3333, 1.0, 0.4533], ["N", 0.1667, 0.1667, 0.4533], ["N", 0.3333, 0.5, 0.4533], ["N", 0.5, 0.8333, 0.4533], ["N", 0.5, 0.3333, 0.4533], ["N", 0.6667, 0.6667, 0.4533], ["N", 0.8333, 1.0, 0.4533], ["N", 0.6667, 0.1667, 0.4533], ["N", 0.8333, 0.5, 0.4533], ["N", 0.0, 0.8333, 0.4533], ["N", 1.0, 0.3333, 0.4533], ["Ga", 0.1667, 0.6667, 0.4134], ["Ga", 0.3333, 1.0, 0.4134], ["Ga", 0.1667, 0.1667, 0.4134], ["Ga", 0.3333, 0.5, 0.4134], ["Ga", 0.5, 0.8333, 0.4134], ["Ga", 0.5, 0.3333, 0.4134], ["Ga", 0.6667, 0.6667, 0.4134], ["Ga", 0.8333, 1.0, 0.4134], ["Ga", 0.6667, 0.1667, 0.4134], ["Ga", 0.8333, 0.5, 0.4134], ["Ga", 0.0, 0.8333, 0.4134], ["Ga", 1.0, 0.3333, 0.4134], ["N", 0.0, 0.5, 0.4003], ["N", 0.1667, 0.8333, 0.4003], ["N", 0.0, 0.0, 0.4003], ["N", 0.1667, 0.3333, 0.4003], ["N", 0.3333, 0.6667, 0.4003], ["N", 0.3333, 0.1667, 0.4003], ["N", 0.5, 0.5, 0.4003], ["N", 0.6667, 0.8333, 0.4003], ["N", 0.5, 0.0, 0.4003], ["N", 0.6667, 0.3333, 0.4003], ["N", 0.8333, 0.6667, 0.4003], ["N", 0.8333, 0.1667, 0.4003], ["Ga", 0.0, 0.5, 0.3604], ["Ga", 0.1667, 0.8333, 0.3604], ["Ga", 0.0, 0.0, 0.3604], ["Ga", 0.1667, 0.3333, 0.3604], ["Ga", 0.3333, 0.6667, 0.3604], ["Ga", 0.3333, 0.1667, 0.3604], ["Ga", 0.5, 0.5, 0.3604], ["Ga", 0.6667, 0.8333, 0.3604], ["Ga", 0.5, 0.0, 0.3604], ["Ga", 0.6667, 0.3333, 0.3604], ["Ga", 0.8333, 0.6667, 0.3604], ["Ga", 0.8333, 0.1667, 0.3604], ["N", 0.1667, 0.6667, 0.3473], ["N", 0.3333, 1.0, 0.3473], ["N", 0.1667, 0.1667, 0.3473], ["N", 0.3333, 0.5, 0.3473], ["N", 0.5, 0.8333, 0.3473], ["N", 0.5, 0.3333, 0.3473], ["N", 0.6667, 0.6667, 0.3473], ["N", 0.8333, 1.0, 0.3473], ["N", 0.6667, 0.1667, 0.3473], ["N", 0.8333, 0.5, 0.3473], ["N", 0.0, 0.8333, 0.3473], ["N", 1.0, 0.3333, 0.3473], ["H", 0.3333, 1.0, 0.3265], ["H", 0.1667, 0.1667, 0.3265], ["H", 0.3333, 0.5, 0.3265], ["H", 0.5, 0.8333, 0.3265], ["H", 0.6667, 0.6667, 0.3265], ["H", 0.6667, 0.1667, 0.3265], ["H", 0.8333, 0.5, 0.3265], ["H", 0.0, 0.8333, 0.3265], ["H", 1.0, 0.3333, 0.3265], ["Ga", 0.9904, 0.4993, 0.9966], ["Ga", 0.1656, 0.8312, 0.9986], ["Ga", 0.0104, 0.0038, 0.9954], ["Ga", 0.1716, 0.3369, 0.9986], ["Ga", 0.337, 0.6745, 0.9959], ["Ga", 0.3262, 0.1629, 0.006], ["Ga", 0.4929, 0.4994, 0.005], ["Ga", 0.6674, 0.8384, 0.006], ["Ga", 0.499, 0.0061, 0.002], ["Ga", 0.6676, 0.3314, 0.0017], ["Ga", 0.8336, 0.6681, 0.9985], ["Ga", 0.8354, 0.1663, 0.9992], ["N", 0.1654, 0.6633, 0.0114], ["N", 0.329, 0.9989, 0.0146], ["N", 0.1648, 0.1696, 0.0142], ["N", 0.3343, 0.5098, 0.0136], ["N", 0.5004, 0.8383, 0.0134], ["N", 0.497, 0.3332, 0.0131], ["N", 0.6639, 0.6671, 0.0127], ["N", 0.8403, 0.0002, 0.0122], ["N", 0.6696, 0.1674, 0.0145], ["N", 0.8288, 0.5019, 0.0136], ["N", 0.9994, 0.8331, 0.012], ["N", 0.0012, 0.3352, 0.0114], ["Ga", 0.1659, 0.6652, 0.0513], ["Ga", 0.3318, 0.9979, 0.054], ["Ga", 0.1642, 0.1669, 0.0534], ["Ga", 0.3313, 0.5016, 0.0531], ["Ga", 0.4977, 0.8328, 0.0533], ["Ga", 0.5007, 0.3332, 0.054], ["Ga", 0.6682, 0.6666, 0.0537], ["Ga", 0.8371, 0.0025, 0.0527], ["Ga", 0.6679, 0.1666, 0.0534], ["Ga", 0.8346, 0.5012, 0.0527], ["Ga", 0.0006, 0.834, 0.0516], ["Ga", 0.0003, 0.3348, 0.0515], ["N", 0.0, 0.5, 0.066], ["N", 0.1667, 0.8333, 0.066], ["N", 0.0, 0.0, 0.066], ["N", 0.1667, 0.3333, 0.066], ["N", 0.3333, 0.6667, 0.066], ["N", 0.3333, 0.1667, 0.066], ["N", 0.5, 0.5, 0.066], ["N", 0.6667, 0.8333, 0.066], ["N", 0.5, 0.0, 0.066], ["N", 0.6667, 0.3333, 0.066], ["N", 0.8333, 0.6667, 0.066], ["N", 0.8333, 0.1667, 0.066], ["Ga", 0.0, 0.5, 0.1059], ["Ga", 0.1667, 0.8333, 0.1059], ["Ga", 0.0, 0.0, 0.1059], ["Ga", 0.1667, 0.3333, 0.1059], ["Ga", 0.3333, 0.6667, 0.1059], ["Ga", 0.3333, 0.1667, 0.1059], ["Ga", 0.5, 0.5, 0.1059], ["Ga", 0.6667, 0.8333, 0.1059], ["Ga", 0.5, 0.0, 0.1059], ["Ga", 0.6667, 0.3333, 0.1059], ["Ga", 0.8333, 0.6667, 0.1059], ["Ga", 0.8333, 0.1667, 0.1059], ["N", 0.1667, 0.6667, 0.119], ["N", 0.3333, 1.0, 0.119], ["N", 0.1667, 0.1667, 0.119], ["N", 0.3333, 0.5, 0.119], ["N", 0.5, 0.8333, 0.119], ["N", 0.5, 0.3333, 0.119], ["N", 0.6667, 0.6667, 0.119], ["N", 0.8333, 1.0, 0.119], ["N", 0.6667, 0.1667, 0.119], ["N", 0.8333, 0.5, 0.119], ["N", 0.0, 0.8333, 0.119], ["N", 1.0, 0.3333, 0.119], ["Ga", 0.1667, 0.6667, 0.1589], ["Ga", 0.3333, 1.0, 0.1589], ["Ga", 0.1667, 0.1667, 0.1589], ["Ga", 0.3333, 0.5, 0.1589], ["Ga", 0.5, 0.8333, 0.1589], ["Ga", 0.5, 0.3333, 0.1589], ["Ga", 0.6667, 0.6667, 0.1589], ["Ga", 0.8333, 1.0, 0.1589], ["Ga", 0.6667, 0.1667, 0.1589], ["Ga", 0.8333, 0.5, 0.1589], ["Ga", 0.0, 0.8333, 0.1589], ["Ga", 1.0, 0.3333, 0.1589], ["N", 0.0, 0.5, 0.172], ["N", 0.1667, 0.8333, 0.172], ["N", 0.0, 0.0, 0.172], ["N", 0.1667, 0.3333, 0.172], ["N", 0.3333, 0.6667, 0.172], ["N", 0.3333, 0.1667, 0.172], ["N", 0.5, 0.5, 0.172], ["N", 0.6667, 0.8333, 0.172], ["N", 0.5, 0.0, 0.172], ["N", 0.6667, 0.3333, 0.172], ["N", 0.8333, 0.6667, 0.172], ["N", 0.8333, 0.1667, 0.172], ["Ga", 0.0, 0.5, 0.2119], ["Ga", 0.1667, 0.8333, 0.2119], ["Ga", 0.0, 0.0, 0.2119], ["Ga", 0.1667, 0.3333, 0.2119], ["Ga", 0.3333, 0.6667, 0.2119], ["Ga", 0.3333, 0.1667, 0.2119], ["Ga", 0.5, 0.5, 0.2119], ["Ga", 0.6667, 0.8333, 0.2119], ["Ga", 0.5, 0.0, 0.2119], ["Ga", 0.6667, 0.3333, 0.2119], ["Ga", 0.8333, 0.6667, 0.2119], ["Ga", 0.8333, 0.1667, 0.2119], ["N", 0.1667, 0.6667, 0.225], ["N", 0.3333, 1.0, 0.225], ["N", 0.1667, 0.1667, 0.225], ["N", 0.3333, 0.5, 0.225], ["N", 0.5, 0.8333, 0.225], ["N", 0.5, 0.3333, 0.225], ["N", 0.6667, 0.6667, 0.225], ["N", 0.8333, 1.0, 0.225], ["N", 0.6667, 0.1667, 0.225], ["N", 0.8333, 0.5, 0.225], ["N", 0.0, 0.8333, 0.225], ["N", 1.0, 0.3333, 0.225], ["H", 0.3333, 1.0, 0.2458], ["H", 0.1667, 0.1667, 0.2458], ["H", 0.3333, 0.5, 0.2458], ["H", 0.5, 0.8333, 0.2458], ["H", 0.6667, 0.6667, 0.2458], ["H", 0.6667, 0.1667, 0.2458], ["H", 0.8333, 0.5, 0.2458], ["H", 0.0, 0.8333, 0.2458], ["H", 1.0, 0.3333, 0.2458], ["O", 0.7862, 0.3689, 0.8544], ["Hf", 0.5144, 0.7073, 0.849], ["Sr", 0.2833, 0.2395, 0.9295], ["O", 0.1568, 0.9973, 0.8296], ["Sr", 0.5474, 0.3612, 0.876], ["O", 0.8055, 0.6605, 0.9618], ["O", 0.3759, 0.7084, 0.9596], ["Hf", 0.8628, 0.9567, 0.7572], ["O", 0.2081, 0.3972, 0.6589], ["O", 0.803, 0.8971, 0.6625], ["O", 0.3105, 0.8908, 0.8577], ["O", 0.5212, 0.3104, 0.7182], ["Hf", 0.3657, 0.2705, 0.7513], ["O", 0.2292, 0.7074, 0.9139], ["Sr", 0.3313, 0.251, 0.8157], ["N", 0.8831, 0.1475, 0.7582], ["O", 0.5959, 0.6022, 0.8665], ["Hf", 0.253, 0.7062, 0.8735], ["Sr", 0.9494, 0.0831, 0.854], ["O", 0.9534, 0.466, 0.612], ["O", 0.0912, 0.732, 0.7989], ["O", 0.0683, 0.0267, 0.961], ["Hf", 0.0089, 0.8653, 0.8035], ["Sr", 0.1442, 0.4813, 0.9367], ["O", 0.9781, 0.8601, 0.7637], ["N", 0.505, 0.1866, 0.8388], ["Sr", 0.2016, 0.5862, 0.6318], ["Hf", 0.3536, 0.1777, 0.6875], ["O", 0.8138, 0.6755, 0.6124], ["O", 0.1683, 0.8126, 0.6833], ["O", 0.8669, 0.5806, 0.9076], ["Hf", 0.6631, 0.1524, 0.9436], ["Sr", 0.7382, 0.5777, 0.7719], ["O", 0.4715, 0.7829, 0.8819], ["O", 0.1931, 0.8364, 0.9625], ["N", 0.5542, 0.6423, 0.6792], ["Sr", 0.9949, 0.5221, 0.6935], ["O", 0.1793, 0.239, 0.7698], ["O", 0.192, 0.1311, 0.6605], ["O", 0.1242, 0.2885, 0.8289], ["O", 0.1965, 0.8429, 0.6122], ["Hf", 0.749, 0.4836, 0.9397], ["N", 0.2938, 0.5739, 0.8501], ["O", 0.9452, 0.4867, 0.9607], ["O", 0.6724, 0.8393, 0.7689], ["O", 0.0913, 0.4498, 0.7808], ["O", 0.8424, 0.1907, 0.8193], ["Hf", 0.6992, 0.8291, 0.6969], ["Hf", 0.6935, 0.9588, 0.8049], ["N", 0.3574, 0.1581, 0.6137], ["Hf", 0.0224, 0.24, 0.7899], ["O", 0.3677, 0.1352, 0.7756], ["Hf", 0.098, 0.624, 0.7669], ["Sr", 0.5661, 0.03, 0.8712], ["Sr", 0.6124, 0.7234, 0.6314], ["O", 0.5669, 0.4499, 0.9265], ["O", 0.5055, 0.7744, 0.8105], ["Sr", 0.7125, 0.4426, 0.6309], ["Sr", 0.005, 0.8696, 0.6408], ["O", 0.288, 0.9958, 0.9121], ["Hf", 0.9001, 0.4256, 0.8869], ["Hf", 0.3609, 0.8355, 0.6869], ["N", 0.4492, 0.3697, 0.6684], ["Sr", 0.7141, 0.1559, 0.7245], ["O", 0.6941, 0.9228, 0.8462], ["Hf", 0.35, 0.5053, 0.6871], ["Hf", 0.3489, 0.8796, 0.936], ["O", 0.2864, 0.7423, 0.7563], ["Hf", 0.2127, 0.3806, 0.8704], ["Sr", 0.0242, 0.8359, 0.9304], ["O", 0.9606, 0.0135, 0.6104], ["O", 0.4818, 0.4412, 0.7741], ["Sr", 0.0408, 0.8506, 0.7183], ["O", 0.1805, 0.3328, 0.6094], ["O", 0.4247, 0.0562, 0.6712], ["O", 0.9195, 0.0058, 0.8009], ["O", 0.539, 0.0254, 0.6079], ["O", 0.5991, 0.062, 0.7951], ["O", 0.4064, 0.6712, 0.6051], ["Hf", 0.6858, 0.2496, 0.8169], ["O", 0.5524, 0.9911, 0.9196], ["O", 0.4833, 0.0288, 0.9661], ["Sr", 0.9733, 0.1702, 0.6505], ["O", 0.5685, 0.909, 0.7036], ["O", 0.3022, 0.453, 0.9069], ["O", 0.2308, 0.1191, 0.7199], ["O", 0.8337, 0.7244, 0.8167], ["O", 0.7336, 0.303, 0.9142], ["Sr", 0.0245, 0.4707, 0.8275], ["Sr", 0.5129, 0.6421, 0.9181], ["N", 0.0206, 0.3378, 0.885], ["O", 0.8898, 0.9634, 0.7167], ["O", 0.0234, 0.9172, 0.882], ["O", 0.2648, 0.628, 0.6923], ["O", 0.7804, 0.4144, 0.7944], ["O", 0.042, 0.6104, 0.8667], ["O", 0.647, 0.308, 0.9651], ["O", 0.7203, 0.6739, 0.7208], ["O", 0.9741, 0.6056, 0.7369], ["O", 0.7798, 0.5176, 0.6758], ["Hf", 0.3793, 0.9915, 0.6305], ["O", 0.2329, 0.3613, 0.9644], ["Sr", 0.8556, 0.6881, 0.8633], ["Sr", 0.3542, 0.9437, 0.8033], ["Hf", 0.2233, 0.0195, 0.8706], ["O", 0.8045, 0.1327, 0.963], ["O", 0.4997, 0.4664, 0.6117], ["Sr", 0.0708, 0.2285, 0.7207], ["Sr", 0.4275, 0.6334, 0.7672], ["Hf", 0.6215, 0.5012, 0.6964], ["N", 0.2705, 0.2222, 0.8739], ["Hf", 0.3204, 0.3072, 0.6337], ["O", 0.3282, 0.4203, 0.7228], ["O", 0.3876, 0.8212, 0.6489], ["O", 0.9105, 0.2713, 0.6932]]}, "definitions": "The barrier for holes is the channel's valence edge less the insulator's, and that for electrons is the insulator's conduction edge less the channel's. By our own rule, the glass's valence edge passes over one filled level for every 20 anions, which in oxides usually puts it 0.2 to 0.7 eV under the highest, and with nitrogen can put it further. Its conduction edge passes over up to as many empty levels that are spread over fewer than ten atoms.", "run_times": ["r²SCAN and HSE06 on the channel's crystal (4 atoms): 11 s on 16 vCPUs (Intel Xeon).", "melt, quench and vibrations of the glass with PET-MAD, 6 runs (102 atoms): 2,044 to 2,172 s each on 4 vCPUs (AMD EPYC).", "r²SCAN relaxation of the glass in the DFT code, 6 runs (102 atoms): 205 to 390 s each on 16 vCPUs (AMD EPYC, Intel Xeon).", "levels of the glass in the DFT code, once with HSE06 and twice with dielectric-dependent PBE0, 6 runs (102 atoms): 421 to 715 s each on 16 vCPUs (AMD EPYC).", "melt and quench of the insulator on the channel with PET-MAD, 10 runs (283 atoms): 630 to 1,562 s each on 16 vCPUs (AMD EPYC).", "r²SCAN relaxation of the stack in the DFT code, 10 runs (373 atoms): 557 to 1,647 s each on 16 vCPUs (Intel Xeon)."]}